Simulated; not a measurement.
{"title": "Diffusion of Ti through CoSi₂, by Co vacancies", "series": ["Guests in CoSi₂, on the Co site", "Ti in silicides, on a metal's site"], "method": "Plane-wave PAW DFT in our DFT code, in a neutral periodic cell of the ideal crystal, of fixed size, at 0 K, with no zero-point energy or spin–orbit coupling. The learned potential PET-OMat-S 1.0 proposed starting structures, and gives none of the values. r²SCAN relaxed them with quicker settings: a 2×2×2 k-mesh, a smearing of 0.2 eV, coarser grids, larger cores for a host's late metals, and plane waves that fade out around 390 eV. r²SCAN's energies are single points at those structures, on a 5×5×5 mesh (interpolated from a coarser one) with that cutoff at 510 eV and a search for lower electronic and magnetic states, and are extrapolated from a smearing of 0.1 eV to none. PBEsol, RPBE and optB86b-vdW gave single points on the coarse mesh, with spin only where r²SCAN has moments and with those structures stretched to each one's own lattice, and take r²SCAN's correction for the mesh.", "search": "The potential found 26 forms and tried 127 paths between them. r²SCAN then made 26 relaxations, screened the saddles that could matter by single points, and made 25 climbing-image elastic bands, from bent starts. No saddle's vibrations were calculated. The search allows one vacancy, within 6.8 Å of the guest, and at most one host atom on a wrong site, so it leaves out clusters of vacancies. This is diffusion through the perfect lattice, while in a real film grain boundaries are often much faster.", "definitions": "The migration barrier is the highest saddle of the lowest path found on which the guest can travel without end, over the defect's lowest form. The pair has to travel as a whole, so the vacancy must also get round the guest, or leave it and come back. A binding energy is positive where the two attract. The activation energies are the highest saddle over the lone guest on its site, with and without the cost of making the vacancy, and hold at low temperature while few guests are paired. But where a vacancy costs less than the binding energy, most guests on these sites are paired in equilibrium, so the one with equilibrium vacancies counts from the pair, and equals the migration barrier. Clusters aren't allowed for. A guest that prefers another sort of site has to pay that difference too. A removed host atom goes to a reservoir at either of two limits. Each is where the host meets that pure element (hexagonal close-packed Co; diamond-cubic Si) or, if that comes first, where the other element's vacancies cost nothing. Each method has its own limits, which are named as in r²SCAN. These are outer bounds, which ignore antisites, the host's other compounds and any that the guest would form. A relaxation volume is by how much the defect would swell a free crystal, and directions are on the conventional cell's three axes.", "known_errors": "Against measurements, the main method's activation energies with equilibrium vacancies, taken at a pure element's chemical potential or midway between the two and not at these records' narrower limits, were 51% off on average (2.25 eV, and at worst 101% too high, for Mo in MoSi₂) for 10 cases in TiC, ZrC, NbC, NiAl, MoSi₂, TiSi₂, CoSi₂ and TiN, and 9 were too high. That misses our mark for the values. The other functionals erred alike. The cell's size and the search's limits explain a part. The rest, which wasn't tested, is probably that real samples are off stoichiometry, and diffuse by clusters of defects or along boundaries. So diffusion in a real film may be many decades faster. The barrier wasn't checked apart from the other terms. In tests, a final mesh 1.6 times as dense moved 9 barriers by 0.01 eV on average (0.4% of their size, and 0.03 eV at most), and 21 vacancies' formation energies by 0.03 eV on average (1.4% of their size, and 0.13 eV at most). Cells of twice the size moved 14 barriers by 0.09 eV on average (3.0% of their size, and 0.39 eV at most), and 12 vacancies' formation energies by 0.07 eV on average (2.3% of their size, and 0.29 eV at most). VASP in our DFT code's place moved 7 barriers by 0.01 eV on average (0.3% of their size, and 0.02 eV at most), and 4 vacancies' formation energies by 0.01 eV on average (0.3% of their size, and 0.02 eV at most). The search can miss a lower path or form. Of 53 routes that a test searched again, twice as hard and with other potentials, 4 ended with a saddle or a resting form over 0.1 eV lower, and 2 with one that much higher, by up to 23% of the barrier. Binding energies are less sure in proportion. The denser mesh moved 7 of them by 0.03 eV on average (9% of their size, and 0.06 eV at most), and the larger cells moved 10 by 0.04 eV (10%, and 0.14 eV at most).", "doubts": ["Some of these results are doubtful; see the notes after them."], "host": {"name": "CoSi₂", "structure": "fluorite", "space_group": "Fm-3m (225)", "r²SCAN lattice constants, Å": [5.316, 5.316, 5.316], "r²SCAN bulk modulus, GPa": 197, "supercell": "192 sites, at least 15.04 Å from their images", "formation energy, eV per atom": {"r²SCAN": -0.41, "PBEsol": -0.58, "RPBE": -0.41, "optB86b-vdW": -0.45}, "r²SCAN mean Bader charges, e": {"Co": -1.16, "Si": 0.58}, "r²SCAN chemical potentials, in eV from the pure elements'": {"Co-rich": {"Co": 0.0, "Si": -0.62}, "Si-rich": {"Co": -1.23, "Si": 0.0}}}, "values": {"migration barrier, eV": {"RPBE": 2.33, "optB86b-vdW": 2.43}, "vacancy's formation energy, eV": {"against pure Co": {"r²SCAN": 2.06, "PBEsol": 2.29, "RPBE": 2.05, "optB86b-vdW": 2.11}, "Co-rich": {"r²SCAN": 2.06, "PBEsol": 2.29, "RPBE": 2.05, "optB86b-vdW": 2.11}, "Si-rich": {"r²SCAN": 0.83, "PBEsol": 0.55, "RPBE": 0.81, "optB86b-vdW": 0.77}}, "activation energy with equilibrium vacancies, eV": {"Co-rich": {"PBEsol": 3.48, "RPBE": 3.17, "optB86b-vdW": 3.25}, "Si-rich": {"RPBE": 2.33, "optB86b-vdW": 2.43}}, "the path's highest hop that moves the guest": {"in which": "the guest moves 1.28 Å", "its top over the lowest pair, eV": {"r²SCAN": 1.74, "PBEsol": 1.82, "RPBE": 1.63, "optB86b-vdW": 1.73}}, "directions": "That barrier is for travel in all three dimensions."}, "rates": {"about": "Each is log₁₀ of a rate in s⁻¹, as ν exp(−E/kT) with that functional's energy. ν is 5.5 THz, the frequency in a sine-shaped well of the limiting hop's r²SCAN height, length and mass. That leaves out the entropy and the number of equivalent hops, which can add two or more decades, and an error of 0.1 eV is 0.75 decades at 400 °C.", "one pair's passages over the highest saddle": {"100 °C": {"r²SCAN": -21.9, "PBEsol": -21.9, "RPBE": -18.8, "optB86b-vdW": -20.1}, "400 °C": {"r²SCAN": -6.5, "PBEsol": -6.5, "RPBE": -4.7, "optB86b-vdW": -5.5}, "800 °C": {"r²SCAN": 0.7, "PBEsol": 0.7, "RPBE": 1.8, "optB86b-vdW": 1.3}}}, "the lowest form, in r²SCAN": {"form": "The guest lies off the sites, 2.27 Å from the nearest. Empty sites: Co (2.6 Å from the guest), Co (4.6 Å from the guest).", "guest's nearest atoms' distances, Å": {"Si": [2.46, 2.46, 2.46, 2.47, 2.47, 2.47, 2.5, 2.64], "Co": [2.61, 2.64, 2.64]}, "guest's Bader charge, e": 1.25, "guest's Bader volume, Å³": 8.4, "guest's moment, μB": 0.0, "relaxation volume, Å³": 5.4}, "the highest saddle, in r²SCAN": {"on a hop in which": "an atom of Co moves 2.58 Å", "that atom's nearest atoms' distances, Å": {"Si": [2.14, 2.14, 2.16, 2.17], "Co": [2.75, 2.77]}, "guest's nearest atoms' distances, Å": {"Si": [2.45, 2.47, 2.47, 2.47, 2.48, 2.48, 2.5, 2.65], "Co": [2.56, 2.56, 2.61, 2.62, 2.65]}, "guest's Bader charge, e": 1.26, "guest's Bader volume, Å³": 8.4, "guest's moment, μB": 0.0, "relaxation volume, Å³": 11.8}, "path": {"about": "Energies here are r²SCAN's with the quicker settings, over form A, which is the lowest with the final ones. These hops can be repeated without end, and each round advances the guest by 1.88 Å along [1 0 -1] on average.", "forms": {"A": {"energy, eV": 0.0, "form": "The guest lies off the sites, 2.27 Å from the nearest. Empty sites: Co (2.6 Å from the guest), Co (4.6 Å from the guest)."}, "B": {"energy, eV": 0.83, "form": "The guest lies off the sites, 0.9 Å from the nearest. Empty sites: Co (0.9 Å from the guest), Co (3.7 Å from the guest)."}, "C": {"energy, eV": 1.09, "form": "The guest is on a site of Co, 0.57 Å from its centre. Empty or shared sites: Si (1.9 Å from the guest), Si (1.9 Å from the guest), Co (3.2 Å from the guest). An atom of Si (2.5 Å from the guest) lies off the sites, 2.28 Å from an atom of Co. An atom of Si (2.5 Å from the guest) lies off the sites, 2.29 Å from an atom of Co."}, "D": {"energy, eV": 0.56, "form": "The guest is on a site of Si, 0.46 Å from its centre. Empty or shared site: Co (1.9 Å from the guest). An atom of Si (2.5 Å from the guest) stands on a site of Co."}, "E": {"energy, eV": 1.1, "form": "The guest lies off the sites, 2.27 Å from the nearest. Empty or shared sites: Co (2.7 Å from the guest), Co (4.6 Å from the guest), Co (7.9 Å from the guest). An atom of Co (6.4 Å from the guest) lies off the sites, 2.27 Å from an atom of Si."}, "F": {"energy, eV": 0.32, "form": "The guest lies off the sites, 2.27 Å from the nearest. Empty sites: Co (2.7 Å from the guest), Co (7.9 Å from the guest)."}, "G": {"energy, eV": 1.34, "form": "The guest lies off the sites, 0.9 Å from the nearest. Empty sites: Co (0.9 Å from the guest), Co (6.9 Å from the guest)."}}, "hops": [{"from": "A", "to": "B", "in which": "the guest moves 1.76 Å", "top, eV": 1.21}, {"from": "B", "to": "C", "in which": "the guest moves 0.98 Å and an atom of Si moves 0.84 Å", "top, eV": 1.31}, {"from": "C", "to": "B", "in which": "the guest moves 0.98 Å and an atom of Si moves 0.84 Å", "top, eV": 1.31}, {"from": "B", "to": "D", "in which": "an atom of Si moves 1.63 Å and the guest moves 1.34 Å", "top, eV": 1.33}, {"from": "D", "to": "D", "in which": "an atom of Si moves 2.27 Å and an atom of Si moves 2.27 Å", "top, eV": 2.04}, {"from": "D", "to": "B", "in which": "an atom of Si moves 1.63 Å and the guest moves 1.34 Å", "top, eV": 1.33}, {"from": "B", "to": "A", "in which": "the guest moves 1.76 Å", "top, eV": 1.21}, {"from": "A", "to": "E", "in which": "an atom of Co moves 2.58 Å", "top, eV": 2.51}, {"from": "E", "to": "F", "in which": "an atom of Co moves 2.52 Å", "top, eV": 2.43}, {"from": "F", "to": "G", "in which": "the guest moves 1.79 Å", "top, eV": 1.7}, {"from": "G", "to": "G", "in which": "the guest moves 1.28 Å", "top, eV": 1.74}, {"from": "G", "to": "F", "in which": "the guest moves 1.79 Å", "top, eV": 1.7}, {"from": "F", "to": "E", "in which": "an atom of Co moves 2.52 Å", "top, eV": 2.43}, {"from": "E", "to": "A", "in which": "an atom of Co moves 2.58 Å", "top, eV": 2.51}]}, "notes_on_the_results": {"doubts": ["A host atom's hop limits the path, and atoms can take wrong sites well under its top. Cycles with two host atoms on wrong sites weren't tried, so the barrier is an upper bound."]}, "run_times": ["r²SCAN relaxation of the perfect supercell, in our DFT code (192 atoms): 121 s on 16 vCPUs (AMD EPYC).", "r²SCAN single points at the full cutoff, on the fine mesh with a search for lower electronic states, and on the coarse mesh, in our DFT code, 9 runs (191 to 192 atoms): 803 to 2,709 s each on 32 vCPUs (AMD EPYC, Intel Xeon).", "single points in PBEsol, RPBE, optB86b-vdW, in our DFT code, 3 runs (191 to 192 atoms): 211 to 402 s each on 8 vCPUs (AMD EPYC).", "relaxations of a reference crystal or molecule in each functional, in our DFT code, 8 runs (2 to 8 atoms): 6 to 29 s each on 8 vCPUs (AMD EPYC).", "a search for forms and paths with the learned potential PET-OMat-S 1.0, which only proposes structures (191 atoms): 3,336 s on 8 vCPUs (AMD EPYC).", "a stretch of the search for the lowest path, which is many r²SCAN relaxations and elastic bands, in our DFT code, 7 runs (191 atoms): 1,718 to 3,893 s each on 16 vCPUs (AMD EPYC).", "single points in PBEsol, RPBE, optB86b-vdW, in our DFT code (191 atoms): 2,150 s on 16 vCPUs (AMD EPYC).", "a search for single sites' forms with the learned potential PET-OMat-S 1.0, which only proposes structures, 2 runs (191 to 192 atoms): 141 to 901 s each on 4 vCPUs (AMD EPYC).", "r²SCAN relaxations of one site, in our DFT code, 2 runs (191 to 192 atoms): 93 to 404 s each on 8 vCPUs (AMD EPYC)."]}